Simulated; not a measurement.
{"formula": "NaMg4As3", "space_group": "R-3m", "property": "spin–orbit splittings at the band edges", "method": {"name": "r²SCAN with spin–orbit coupling", "program": "dft", "known_error": "In our tests on 11 semiconductors with no atom heavier than tellurium, r²SCAN's split-off energies were typically 5% under the measured ones (in Carrier and Wei, arXiv:cond-mat/0403409), while its gaps are usually too narrow, and its spin splittings have had only one test against measurement (Sakano et al., arXiv:1205.3005)."}, "notes": ["The bands, and so the gap, were made self-consistent with spin–orbit coupling, with no atom moved.", "The crystal has an inversion, which with time reversal keeps every level twofold, so no band's spins are split.", "The remaining notes are on the crystal's structure and ground state.", "The gap in r²SCAN is typically 20 to 30% too narrow, by our tests."], "structure": {"cell": {"a": 4.381, "c": 33.428}, "sites": [["Na", "3a", 0, 0, 0], ["Mg", "6c", 0, 0, 0.1999], ["Mg", "6c", 0, 0, 0.4052], ["As", "3b", 0, 0, 0.5], ["As", "6c", 0, 0, 0.2764]], "relaxed_in": "r²SCAN", "starting_structure": "a calculated one, made by putting other elements into a structure from the Materials Project or the Crystallography Open Database and relaxing it with the learned potential PET-OMat"}, "values": {"r²SCAN_gap_without_the_coupling_eV": 1.47, "r²SCAN_gap_with_the_coupling_eV": 1.39, "valence_top_at": "Γ", "conduction_bottom_at": "Γ", "valence_spin_splitting_meV": 0, "valence_spin_splitting_coefficient_α_eV_Å": 0, "conduction_spin_splitting_meV": 0, "conduction_spin_splitting_coefficient_α_eV_Å": 0}, "ground_state": {"method": "r²SCAN", "program": "dft", "energy_above_hull_meV_per_atom": 24, "magnetic_order": "none"}, "notes_on_the_results": {"notes": ["Without the coupling, neither edge is a threefold level that lies clear of the other bands, so no split-off energy is given."]}, "run_times": {"this_property": ["r²SCAN+SOC single point with band energies (8 atoms, 64 k-points, with a search for the band edges over many further k-points): 7 s on 16 vCPUs (AMD EPYC)."]}}